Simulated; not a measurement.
{"formula": "C4H16B10", "space_group": "C2/c", "property": "effective masses", "method": {"name": "r²SCAN+rVV10 without spin–orbit coupling or phonons, as the bare bands' conductivity masses, averaged over each edge's carriers at 300 K", "program": "The DFT code and BoltzTraP2 26.3.1"}, "notes": ["A carrier's mass is the harmonic mean over directions.", "The distance to the next band is the least at one k-point, among the states within 0.1 eV of the edge.", "A density-of-states mass gives the effective density of states at 300 K, and can lie under the conductivity mass where a band isn't parabolic.", "Coordinates of k are in the reciprocal axes of the conventional cell.", "The remaining notes are on the crystal's structure and ground state.", "In a crystal of molecules, the gap in r²SCAN+rVV10 was typically 35 to 45% narrower than by G₀W₀ in our tests."], "caution": "Some of these results are doubtful; see the notes after them.", "values": {"electron_mass_mₑ": 1.4, "electron_masses_by_direction_mₑ": {"at 6° from c": 1.3, "along b": 1.3, "at 6° from the normal to the bc plane": 1.7}, "electron_density_of_states_mass_mₑ": 1.3, "effective_density_of_conduction_states_at_300_K_per_cm3": 3.9e+19, "conduction_bottom_at": "zone-boundary point k = (1, 0, 0)", "distance_to_the_next_conduction_band_eV": 0.32, "hole_mass_mₑ": 13, "hole_masses_by_direction_mₑ": {"at 4° from the normal to the bc plane": 9.8, "along b": 10, "at 4° from c": 25}, "hole_density_of_states_mass_mₑ": 11, "effective_density_of_valence_states_at_300_K_per_cm3": 8.7e+20, "valence_top_at": "zone-boundary point k = (1, 0, 0)", "distance_to_the_next_valence_band_eV": 0.0}, "structure": {"cell": {"a": 14.473, "b": 6.728, "c": 11.276, "beta": 113.63}, "sites": [["C", "8f", 0.0006, 0.0265, 0.3215], ["C", "8f", 0.2, 0.0691, 0.85], ["H", "8f", 0.0009, 0.1182, 0.8635], ["H", "8f", 0.0012, 0.4225, 0.8877], ["H", "8f", 0.1097, 0.193, 0.0886], ["H", "8f", 0.1134, 0.1934, 0.5236], ["H", "8f", 0.1867, 0.4381, 0.3443], ["H", "8f", 0.2025, 0.1531, 0.7685], ["H", "8f", 0.1931, 0.176, 0.9188], ["H", "8f", 0.2272, 0.4949, 0.6028], ["B", "8f", 0.0007, 0.4306, 0.3289], ["B", "8f", 0.0659, 0.2177, 0.1565], ["B", "8f", 0.0681, 0.2176, 0.4108], ["B", "8f", 0.1093, 0.3494, 0.305], ["B", "8f", 0.1116, 0.0854, 0.3059]], "relaxed_in": "r²SCAN+rVV10", "starting_structure": "a measured one from the Crystallography Open Database"}, "ground_state": {"method": "r²SCAN+rVV10", "program": "dft", "energy_above_hull_meV_per_atom": 2, "magnetic_order": "none"}, "notes_on_the_results": {"notes": ["The remaining notes are on the crystal's structure and ground state.", "Its volume ends 6% smaller than in the measured structure from which it began. The calculation leaves out thermal and zero-point expansion."], "on_the_method": {"known_error": "We have no test on crystals of molecules or on bands as narrow as its holes', whose masses depend strongly on the functional, and whose real carriers often hop as small polarons."}}, "run_times": {"this_property": ["r²SCAN+rVV10 single point with band energies, 5 runs (60 atoms, 24 k-points): from 12 s (bands at 35 k-points) to 53 s (bands at 320 k-points) on 16 vCPUs, summing to 2.5 min.", "BoltzTraP2, band interpolation and Boltzmann transport (60 atoms, 13 bands, 367 irreducible k-points): 6 s on 4 vCPUs (Intel Xeon).", "Together these used 40 vCPU-minutes."]}}